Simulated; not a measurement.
{"formula": "Ca3AgIn3Sn2", "space_group": "P-62m", "property": "optical response and colour of a metal", "method": {"name": "r²SCAN", "program": "dft", "known_error": "In our tests on 21 metals, its reflectance near 633 nm missed the measured one by 4 percentage points in the median, but by 19 to 28 in copper, TiN and AuAl₂, and in an earlier test by 38 in VN."}, "notes": ["The spectrum is that of independent particles, without local fields or spin–orbit coupling. The free electrons' damping isn't calculated, but taken as 0.1 eV. The transitions between bands are smeared by 0.1 eV, and their lifetimes, which would smooth peaks and dips, are left out.", "A reflectance is a flat surface's at normal incidence, and the colour is that of its mirror reflection in daylight. They and ε are means over polarisations. The film is free-standing and has that mean ε, and the sunlight is AM1.5G. The sphere is far smaller than the wavelength, and a value for a range is a mean over photon energy. The dip is the lowest clear local minimum from 390 to 750 nm, and its place is only rough.", "The lowest plasmon is taken as the first energy at which ε₁ rises through zero with an ε₂ under 2, or under 5 if that zero is sharp. The strongest peak of energy loss can lie far higher. Over 8 eV ε₁ often grazes zero, so the plasmon can be many eV wide, and another zero could have counted. Its energy hasn't been tested against measurement."], "values": {"unscreened_plasma_energy_of_free_electrons_eV": 3.23, "least_unscreened_plasma_energy_over_polarisations_eV": 3.05, "polarisation_of_plasmon_and_onset": "along c", "lowest_plasmon_eV": 11.61, "interband_onset_eV": null, "reflectance_percent": {"450 nm": 54, "550 nm": 61, "633 nm": 65, "650 nm": 65}, "permittivity_at_633_nm": {"ε1": -8.7, "ε2": 30}, "dip_in_reflectance": {"wavelength_nm": 440, "reflectance_percent": 53}, "interband_ε2": {"0.5 eV": 9.6, "0.75 eV": 13, "1 eV": 50, "1.25 eV": 43, "1.5 eV": 27, "2 eV": 28, "3 eV": 13, "5 eV": 4.3}, "plasmonic_quality_−ε1/ε2_at_633_nm": 0.29, "colour_CIELAB": {"L*": 82, "a*": 2, "b*": 5, "C*": 6}, "sunlight_absorbed_by_an_opaque_piece_percent": 40, "daylight_through_a_10_nm_film_percent": 19, "width_of_hyperbolic_range_eV": 0.0, "absorption_of_a_small_sphere_in_water_um2_per_um3": {"400 to 700 nm": 14, "700 to 1350 nm": 4.0}, "mean_interband_ε2_from_800_to_2500_nm": 30}, "structure": {"cell": {"a": 7.67, "c": 4.628}, "sites": [["Ca", "3f", 0.4132, 0, 0], ["Ag", "1a", 0, 0, 0], ["In", "3g", 0.7617, 0, 0.5], ["Sn", "2d", "1/3", "2/3", 0.5]], "relaxed_in": "r²SCAN", "starting_structure": "a guess, made by putting other elements into a known structure and scaling its cell"}, "ground_state": {"method": "r²SCAN", "program": "dft", "energy_above_hull_meV_per_atom": 2, "magnetic_order": "none"}, "notes_on_the_results": {"notes": ["The free electrons' plasma energy is 3.23 eV (3.0 across c and 3.6 along c). The plasmon is given for light polarised along c, where the crystal conducts best. That polarisation's ε₁ first rises through zero at 0.64 eV, but with an ε₂ of 9.1 that is too damped to count as a plasmon. The lowest zero that is sharp, or has little loss, is the plasmon at 11.61 eV.", "Up to 8 eV, the mean ε₂ of the transitions between bands has local peaks of 50 at 1.1 eV and 39 at 1.8 eV. For light polarised along c, the ε₂ of the transitions between bands is already over 1 at 0.3 eV, the lowest energy that is looked at, so no onset is given. A clear window, in which it stays under 1 just above the plasmon, is looked for only where the plasmon lies under 5 eV.", "At 633 nm, depending on the polarisation, it reflects 67% across c and 61% along c, a contrast of 6 points.", "The absorption of a small sphere of it in water has no strong, clear peak between 0.5 and 5 eV, but rises to 137 μm² per μm³ by 5 eV. The sphere's plasmon needs ε₁ near −3.5 and a small ε₂.", "From 2.58 eV to 4.23 eV, ε₁ is negative for one polarisation and positive for another, and that is the widest of several such stretches. But to count as hyperbolic it has to be larger in size than ε₂ in both, and no such range is 0.05 eV wide. Within that stretch it comes nearest at 2.93 eV, where ε is −12 + 17i across c and 5.0 + 7.1i along c."]}, "run_times": {"this_property": ["r²SCAN single point with independent-particle optics (9 atoms, 360 k-points, 139 bands, k·p interpolation between the k-points): 1.7 min on 4 vCPUs (AMD EPYC)."]}}